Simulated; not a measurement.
{"formula": "HfAu", "space_group": "P4/nmm", "property": "relaxed structure and ground state", "method": {"name": "r²SCANh", "program": "dft", "in_general": "The crystal is relaxed with density functional theory in a plane-wave PAW code, using r²SCANh, a hybrid of r²SCAN with a tenth of exact exchange, with spin. DFT starts from a learned potential's guess (PET-MAD or PET-OMat) where that lies near the starting structure, and from the starting structure too where the guess goes far. A few collinear magnetic orders are tried wherever a moment survives, and the relaxation keeps the starting symmetry unless such an order lowers it. All this is at 0 K, for perfectly ordered crystals, without zero-point energy, spin–orbit coupling, a Hubbard U or long-range dispersion forces. Here r²SCAN relaxes each crystal first and searches its magnetic orders. r²SCANh then relaxes it again on a coarser k-mesh, and its energy is corrected to the usual mesh by the change that r²SCAN shows between the two. That leaves an error of about 2 meV per atom in an insulator, and up to 20 in a metal. Where both functionals give a crystal no moments and a gap of over 0.15 eV, and r²SCAN shows that the coarser mesh displaces its structure, that is corrected in the same way."}, "notes": ["r²SCANh began from r²SCAN's result, and ran on a coarser k-mesh. Its energy is corrected to the usual mesh by the change that r²SCAN shows between the two, which in a metal leaves it uncertain by 5 to 20 meV per atom."], "structure": {"origin_choice": 2, "cell": {"a": 3.484, "c": 6.345}, "sites": [["Hf", "2c", 0.25, 0.25, 0.1486], ["Au", "2c", 0.25, 0.25, 0.6266]], "relaxed_in": "r²SCANh", "starting_structure": "a calculated one from the Materials Project", "before_relaxation": {"space_group": "P4/nmm", "origin_choice": 2, "cell": {"a": 3.484, "c": 6.321}, "sites": [["Hf", "2c", 0.25, 0.25, 0.1484], ["Au", "2c", 0.25, 0.25, 0.6286]]}}, "values": {"volume_Å3_per_atom": 19.25, "density_g_per_cm3": 16.19, "formation_energy_eV_per_atom": -0.591, "band_gap_eV": 0.0, "magnetic_order": "none"}, "notes_on_the_results": {"notes": ["Relaxed HfAu: space group P4/nmm, 4 atoms in the primitive cell, 19.25 Å³ per atom, 16.19 g/cm³", "Neighbours: Hf has 6 Au (4 at 2.85, 1 at 3.03 and 1 at 3.31 Å) and 8 Hf (4 at 3.10 and 4 at 3.48 Å). Au has 6 Hf (4 at 2.85, 1 at 3.03 and 1 at 3.31 Å) and 4 Au at 2.94 Å.", "Formation energy: −0.591 eV per atom, from hcp Hf (space group P6_3/mmc) and fcc Au (space group Fm-3m).", "Magnetism: no moments. No lower state with moments came from a search in r²SCAN.", "r²SCAN had relaxed the crystal to 19.28 Å³ per atom.", "Band gap (r²SCANh): none, so it is a metal."]}, "run_times": {"this_calculation": ["r²SCAN single point, 6 runs (4 atoms): from 4 s (392 k-points, light settings) to 11 s (2,744 k-points) on 4 vCPUs, summing to 36 s.", "r²SCAN relaxation (4 atoms, 486 k-points, 6 steps): 8 s on 4 vCPUs (Intel Xeon).", "r²SCAN relaxation (4 atoms, 2,744 k-points, 4 steps): 22 s on 16 vCPUs (Intel Xeon).", "r²SCANh relaxation (4 atoms, 405 k-points, 6 steps): 2.9 min on 16 vCPUs (AMD EPYC).", "Together these used 54 vCPU-minutes."]}}